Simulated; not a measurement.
{"formula": "Ca5Au6Ga4", "space_group": "Cm", "property": "electric field gradients and quadrupole couplings", "method": {"name": "r²SCAN", "program": "dft", "known_error": "These runs use's own PAW data, which differ from the ground state's."}, "notes": ["The gradients are for atoms at rest. Vzz is the tensor's principal value of largest size. A coupling is the size of eQVzz/h, for the isotope's tabulated quadrupole moment Q (Stone, IAEA, INDC(NDS)-0833, 2021). A site's number counts its element's sites in the structure's order.", "Spin–orbit coupling is left out, which can move the gradients at and beside Au. In our tests it moved some heavy elements' by next to nothing, and Bi's in Bi₂Se₃ by over half."], "caution": "Some of these results are doubtful; see the notes after them.", "structure": {"cell": {"a": 10.674, "b": 4.534, "c": 26.962, "beta": 97.77}, "sites": [["Ca", "2a", 0, 0, 0], ["Ca", "2a", 0.0289, 0, 0.5165], ["Ca", "2a", 0.1792, 0, 0.3958], ["Ca", "2a", 0.2567, 0, 0.9176], ["Ca", "2a", 0.3968, 0, 0.7984], ["Ca", "2a", 0.4381, 0, 0.3151], ["Ca", "2a", 0.5901, 0, 0.1979], ["Ca", "2a", 0.6434, 0, 0.7183], ["Ca", "2a", 0.7792, 0, 0.5953], ["Ca", "2a", 0.8475, 0, 0.1162], ["Au", "2a", 0.0963, 0, 0.8022], ["Au", "2a", 0.1161, 0, 0.6355], ["Au", "2a", 0.1376, 0, 0.1177], ["Au", "2a", 0.3136, 0, 0.5106], ["Au", "2a", 0.3133, 0, 0.0324], ["Au", "2a", 0.4803, 0, 0.6008], ["Au", "2a", 0.4936, 0, 0.4308], ["Au", "2a", 0.5474, 0, 0.9191], ["Au", "2a", 0.7285, 0, 0.3161], ["Au", "2a", 0.7331, 0, 0.8374], ["Au", "2a", 0.9041, 0, 0.2316], ["Au", "2a", 0.9284, 0, 0.7125], ["Ga", "2a", 0.1402, 0, 0.2766], ["Ga", "2a", 0.2914, 0, 0.2031], ["Ga", "2a", 0.3457, 0, 0.6779], ["Ga", "2a", 0.549, 0, 0.0781], ["Ga", "2a", 0.7006, 0, 0.0043], ["Ga", "2a", 0.728, 0, 0.4751], ["Ga", "2a", 0.8814, 0, 0.4021], ["Ga", "2a", 0.9638, 0, 0.8804]], "relaxed_in": "r²SCAN", "starting_structure": "a guess, made by putting other elements into another crystal's structure, and relaxing or resizing it with learned potentials"}, "values": {"sites": {"Ca1": {"Vzz_1e21_V_per_m2": 1.05, "asymmetry": 0.26, "isotope": "43Ca", "quadrupole_coupling_size_MHz": 1.04, "highest_NQR_line_MHz": 0.22}, "Ca2": {"Vzz_1e21_V_per_m2": -0.56, "asymmetry": 0.1, "isotope": "43Ca", "quadrupole_coupling_size_MHz": 0.555, "highest_NQR_line_MHz": 0.119}, "Ca3": {"Vzz_1e21_V_per_m2": 1.06, "asymmetry": 0.52, "isotope": "43Ca", "quadrupole_coupling_size_MHz": 1.05, "highest_NQR_line_MHz": 0.218}, "Ca4": {"Vzz_1e21_V_per_m2": -0.57, "asymmetry": 0.82, "isotope": "43Ca", "quadrupole_coupling_size_MHz": 0.56, "highest_NQR_line_MHz": 0.111}, "Ca5": {"Vzz_1e21_V_per_m2": 0.79, "asymmetry": 0.85, "isotope": "43Ca", "quadrupole_coupling_size_MHz": 0.783, "highest_NQR_line_MHz": 0.155}, "Ca6": {"Vzz_1e21_V_per_m2": -0.86, "asymmetry": 0.28, "isotope": "43Ca", "quadrupole_coupling_size_MHz": 0.848, "highest_NQR_line_MHz": 0.18}, "Ca7": {"Vzz_1e21_V_per_m2": 1.04, "asymmetry": 0.36, "isotope": "43Ca", "quadrupole_coupling_size_MHz": 1.03, "highest_NQR_line_MHz": 0.217}, "Ca8": {"Vzz_1e21_V_per_m2": -0.38, "asymmetry": 0.45, "isotope": "43Ca", "quadrupole_coupling_size_MHz": 0.373, "highest_NQR_line_MHz": 0.078}, "Ca9": {"Vzz_1e21_V_per_m2": 0.71, "asymmetry": 0.41, "isotope": "43Ca", "quadrupole_coupling_size_MHz": 0.698, "highest_NQR_line_MHz": 0.147}, "Ca10": {"Vzz_1e21_V_per_m2": -0.92, "asymmetry": 0.28, "isotope": "43Ca", "quadrupole_coupling_size_MHz": 0.907, "highest_NQR_line_MHz": 0.193}, "Au1": {"Vzz_1e21_V_per_m2": 9.89, "asymmetry": 0.79, "Vzz_axis": "at 31° to its shortest bond (to Ga)", "isotope": "197Au", "quadrupole_coupling_size_MHz": 131, "highest_NQR_line_MHz": 71.9}, "Au2": {"Vzz_1e21_V_per_m2": 18.2, "asymmetry": 0.94, "Vzz_axis": "at 89° to its shortest bond (to Ga)", "isotope": "197Au", "quadrupole_coupling_size_MHz": 240, "highest_NQR_line_MHz": 137}, "Au3": {"Vzz_1e21_V_per_m2": 30.7, "asymmetry": 0.14, "Vzz_axis": "at 90° to its shortest bond (to Ga)", "isotope": "197Au", "quadrupole_coupling_size_MHz": 406, "highest_NQR_line_MHz": 204}, "Au4": {"Vzz_1e21_V_per_m2": -23.6, "asymmetry": 0.91, "Vzz_axis": "along b", "isotope": "197Au", "quadrupole_coupling_size_MHz": 312, "highest_NQR_line_MHz": 176}, "Au5": {"Vzz_1e21_V_per_m2": 31.9, "asymmetry": 0.24, "Vzz_axis": "at 88° to its shortest bond (to Ga)", "isotope": "197Au", "quadrupole_coupling_size_MHz": 422, "highest_NQR_line_MHz": 213}, "Au6": {"Vzz_1e21_V_per_m2": 8.62, "asymmetry": 0.23, "Vzz_axis": "at 29° to its shortest bond (to Ga)", "isotope": "197Au", "quadrupole_coupling_size_MHz": 114, "highest_NQR_line_MHz": 57.5}, "Au7": {"Vzz_1e21_V_per_m2": 28.7, "asymmetry": 0.16, "Vzz_axis": "at 85° to its shortest bond (to Ga)", "isotope": "197Au", "quadrupole_coupling_size_MHz": 379, "highest_NQR_line_MHz": 190}, "Au8": {"Vzz_1e21_V_per_m2": 29.0, "asymmetry": 0.21, "Vzz_axis": "at 89° to its shortest bond (to Ga)", "isotope": "197Au", "quadrupole_coupling_size_MHz": 383, "highest_NQR_line_MHz": 193}, "Au9": {"Vzz_1e21_V_per_m2": 29.4, "asymmetry": 0.26, "Vzz_axis": "at 89° to its shortest bond (to Ga)", "isotope": "197Au", "quadrupole_coupling_size_MHz": 389, "highest_NQR_line_MHz": 197}, "Au10": {"Vzz_1e21_V_per_m2": 18.8, "asymmetry": 0.82, "Vzz_axis": "at 90° to its shortest bond (to Ga)", "isotope": "197Au", "quadrupole_coupling_size_MHz": 248, "highest_NQR_line_MHz": 137}, "Au11": {"Vzz_1e21_V_per_m2": 29.6, "asymmetry": 0.18, "Vzz_axis": "at 88° to its shortest bond (to Ga)", "isotope": "197Au", "quadrupole_coupling_size_MHz": 392, "highest_NQR_line_MHz": 197}, "Au12": {"Vzz_1e21_V_per_m2": 22.6, "asymmetry": 0.64, "Vzz_axis": "at 88° to its shortest bond (to Ga)", "isotope": "197Au", "quadrupole_coupling_size_MHz": 299, "highest_NQR_line_MHz": 159}, "Ga1": {"Vzz_1e21_V_per_m2": 1.36, "asymmetry": 0.61, "isotope": "69Ga", "quadrupole_coupling_size_MHz": 5.62, "highest_NQR_line_MHz": 2.98}, "Ga2": {"Vzz_1e21_V_per_m2": 1.32, "asymmetry": 0.34, "isotope": "69Ga", "quadrupole_coupling_size_MHz": 5.46, "highest_NQR_line_MHz": 2.78}, "Ga3": {"Vzz_1e21_V_per_m2": 5.79, "asymmetry": 0.17, "isotope": "69Ga", "quadrupole_coupling_size_MHz": 24.0, "highest_NQR_line_MHz": 12.0}, "Ga4": {"Vzz_1e21_V_per_m2": 1.97, "asymmetry": 0.58, "isotope": "69Ga", "quadrupole_coupling_size_MHz": 8.16, "highest_NQR_line_MHz": 4.31}, "Ga5": {"Vzz_1e21_V_per_m2": 2.2, "asymmetry": 0.41, "isotope": "69Ga", "quadrupole_coupling_size_MHz": 9.09, "highest_NQR_line_MHz": 4.67}, "Ga6": {"Vzz_1e21_V_per_m2": 1.9, "asymmetry": 0.65, "isotope": "69Ga", "quadrupole_coupling_size_MHz": 7.84, "highest_NQR_line_MHz": 4.19}, "Ga7": {"Vzz_1e21_V_per_m2": 1.78, "asymmetry": 0.84, "isotope": "69Ga", "quadrupole_coupling_size_MHz": 7.36, "highest_NQR_line_MHz": 4.09}, "Ga8": {"Vzz_1e21_V_per_m2": 5.5, "asymmetry": 0.28, "isotope": "69Ga", "quadrupole_coupling_size_MHz": 22.7, "highest_NQR_line_MHz": 11.5}}}, "ground_state": {"method": "r²SCAN", "program": "dft", "energy_above_hull_meV_per_atom": 0, "magnetic_order": "none"}, "notes_on_the_results": {"notes": ["By Löwdin's projections in the DFT code, Au11's d orbitals hold 9.62 electrons, and dxy + dx²−y² − (dxz + dyz)/2 − dz² is −0.07, with z along the axis of Vzz; Au3's d orbitals hold 9.62 electrons, and dxy + dx²−y² − (dxz + dyz)/2 − dz² is −0.07, with z along the axis of Vzz; Au5's d orbitals hold 9.62 electrons, and dxy + dx²−y² − (dxz + dyz)/2 − dz² is −0.06, with z along the axis of Vzz. These counts move charge from anions to cations, so they compare only between sites with like neighbours, and to about 0.03 electron. A positive imbalance makes Vzz more positive, but uneven p orbitals, which aren't counted, often outweigh it.", "The gradient at Au1, Au2, Au3, Au4, Au5, Au6, Au7, Au8, Au9, Au10, Au11 and Au12 is less sure than the known error says. Those of linear gold(I) were 11 to 38% too small, and those of square-planar gold(III) up to 1.9 mm/s off, most of all where the measured one is near zero.", "At Ca1, Ca2, Ca3, Ca4, Ca5, Ca6, Ca7, Ca8, Ca9, Ca10, Ga1, Ga2, Ga3, Ga4, Ga5, Ga6, Ga7 and Ga8, a coarser mesh of k-points may change the gradient by up to a quarter, or by 0.04 × 10²¹ V/m² where it is small.", "Where the asymmetry is near 1, Vzz's sign and axis say little."]}, "run_times": {"this_property": ["r²SCAN single point with electric field gradients (30 atoms, 192 k-points): 2.4 min on 16 vCPUs (Intel Xeon).", "r²SCAN single point with electric field gradients on a coarser k-mesh as a check (30 atoms, 96 k-points): 31 s on 16 vCPUs (Intel Xeon).", "r²SCAN single point (30 atoms, 150 k-points): 3.7 min on 16 vCPUs (Intel Xeon).", "Together these used 1.7 vCPU-hours."]}}